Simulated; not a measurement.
{"formula": "Au3InGe", "space_group": "P2_1/m", "property": "optical response and colour of a metal", "method": {"name": "r²SCAN", "program": "dft", "known_error": "In our tests on 21 metals, its reflectance near 633 nm missed the measured one by 4 percentage points in the median, but by 19 to 28 in copper, TiN and AuAl₂, and in an earlier test by 38 in VN."}, "notes": ["The spectrum is that of independent particles, without local fields or spin–orbit coupling. The free electrons' damping isn't calculated, but taken as 0.1 eV. The transitions between bands are smeared by 0.1 eV, and their lifetimes, which would smooth peaks and dips, are left out.", "A reflectance is a flat surface's at normal incidence, and the colour is that of its mirror reflection in daylight. They and ε are means over polarisations. The film is free-standing and has that mean ε, and the sunlight is AM1.5G. The sphere is far smaller than the wavelength, and a value for a range is a mean over photon energy.", "r²SCAN puts the filled d bands of Au too high, so any transitions from them begin too low, in a true metal by some tenths of an eV.", "The lowest plasmon is taken as the first energy at which ε₁ rises through zero with an ε₂ under 2, or under 5 if that zero is sharp. The strongest peak of energy loss can lie far higher. Over 8 eV ε₁ often grazes zero, so the plasmon can be many eV wide, and another zero could have counted. Its energy hasn't been tested against measurement."], "structure": {"cell": {"a": 5.047, "b": 7.094, "c": 5.742, "beta": 98.36}, "sites": [["Au", "2e", 0.0275, 0.25, 0.0488], ["Au", "4f", 0.3403, 0.551, 0.2906], ["In", "2e", 0.1365, 0.25, 0.5701], ["Ge", "2e", 0.5464, 0.25, 0.1324]], "relaxed_in": "r²SCAN", "starting_structure": "a calculated one from the Alexandria database"}, "values": {"unscreened_plasma_energy_of_free_electrons_eV": 5.42, "least_unscreened_plasma_energy_over_polarisations_eV": 4.99, "polarisation_of_plasmon_and_onset": "in the direction in which the crystal conducts best", "lowest_plasmon_eV": 11.39, "interband_onset_eV": null, "reflectance_percent": {"450 nm": 66, "550 nm": 69, "633 nm": 72, "650 nm": 71}, "permittivity_at_633_nm": {"ε1": -17, "ε2": 22}, "interband_ε2": {"0.5 eV": 109, "0.75 eV": 89, "1 eV": 56, "1.25 eV": 39, "1.5 eV": 30, "2 eV": 21, "3 eV": 10, "5 eV": 4.9}, "plasmonic_quality_−ε1/ε2_at_633_nm": 0.75, "colour_CIELAB": {"L*": 87, "a*": 1, "b*": 3, "C*": 3}, "sunlight_absorbed_by_an_opaque_piece_percent": 28, "daylight_through_a_10_nm_film_percent": 21, "width_of_hyperbolic_range_eV": 0.0, "absorption_of_a_small_sphere_in_water_um2_per_um3": {"400 to 700 nm": 14, "700 to 1350 nm": 3.3}, "mean_interband_ε2_from_800_to_2500_nm": 62}, "ground_state": {"method": "r²SCAN", "program": "dft", "energy_above_hull_meV_per_atom": 97, "magnetic_order": "none"}, "notes_on_the_results": {"notes": ["The free electrons' plasma energy is 5.42 eV (5.7 at 26° from a, 5.5 along b and 5.0 at 35° from c). The plasmon is given for light polarised in the direction in which the crystal conducts best. With the transitions between bands, the lowest plasmon lies at 11.39 eV, where that polarisation's ε₁ rises through zero and ε₂, with the free electrons' part, is 1.4.", "Up to 8 eV, the mean ε₂ of the transitions between bands has a local peak of 109 at 0.5 eV. For light polarised in the direction in which the crystal conducts best, the ε₂ of the transitions between bands is already over 1 at 0.3 eV, the lowest energy that is looked at, so no onset is given. A clear window, in which it stays under 1 just above the plasmon, is looked for only where the plasmon lies under 5 eV.", "At 633 nm, by axis, ε is −26 + 19i at 39° from a, −15 + 25i at 47° from c and −8.9 + 22i along b. Depending on the polarisation, the reflectance runs from 64 to 81%, a contrast of 17 points.", "The absorption of a small sphere of it in water has no strong, clear peak between 0.5 and 5 eV, but rises to 103 μm² per μm³ by 5 eV. The sphere's plasmon needs ε₁ near −3.5 and a small ε₂."]}, "run_times": {"this_property": ["r²SCAN single point with independent-particle optics (10 atoms, 288 k-points, 145 bands, k·p interpolation between the k-points): 1.7 min on 4 vCPUs (AMD EPYC)."]}}